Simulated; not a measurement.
{"formula": "Mg3ZnO4", "space_group": "Cm", "property": "point defect", "of": {"defect": "O vacancy", "site": ["O", "2a", 0.3032, 0, 0.3046]}, "method": {"name": "r²SCAN supercell at one k-point, searched from several starting structures in PBEsol, corrected for its size, and set against HSE06's band edges", "program": "VASP 6.6.1, with our DFT code for the band edges and the permittivity, and pydefect 0.10.1 for the correction", "known_error": "Seven anion vacancies' levels were 0.6 eV from measured ones on average; formation energies were 0.5 eV off for Schottky and Frenkel pairs, nearly all in halides, and a like calculation of neutral oxygen vacancies was 0.8 eV off."}, "notes": ["The remaining notes are on the crystal's structure and ground state.", "The gap in r²SCAN is typically 20 to 30% too narrow, by our tests."], "caution": "Some of these results are doubtful; see the notes after them.", "structure": {"cell": {"a": 11.656, "b": 3.274, "c": 5.655, "beta": 119}, "sites": [["Mg", "2a", 0, 0, 0], ["Mg", "2a", 0.2488, 0, 0.915], ["Mg", "2a", 0.498, 0, 0.5028], ["Zn", "2a", 0.7461, 0, 0.4172], ["O", "2a", 0.0554, 0, 0.723], ["O", "2a", 0.3032, 0, 0.3046], ["O", "2a", 0.5503, 0, 0.2197], ["O", "2a", 0.8053, 0, 0.8086]], "relaxed_in": "r²SCAN", "starting_structure": "an ordered model of a disordered alloy, made by putting other elements into a structure from the Materials Project or the Crystallography Open Database and relaxing it with the learned potential PET-OMat"}, "values": {"host_band_gap_eV": 4.32, "stable_charges": [2, 1, 0], "further_charges_may_be_stable": true, "transition_levels": [{"charges": "+2/+1", "above_valence_band_eV": 2.2, "below_conduction_band_eV": 2.12}, {"charges": "+1/0", "above_valence_band_eV": 2.31, "below_conduction_band_eV": 2.01}], "formation_energy_with_fermi_level_at_valence_band_top_eV": {"+2": -2.65, "+1": -0.44, "0": 1.87}, "formation_energy_with_fermi_level_in_mid_gap_eV": 1.67, "growth_for_these_energies": {"favours_the_defect": "most", "chemical_potentials_from_elements_at_0_K_eV": {"O": -3.27}, "in_equilibrium_with": ["the phases into which the crystal would decompose, in its place", "elemental Zn", "solid MgO from the Materials Project"]}, "opposite_growth": {"chemical_potentials_from_elements_at_0_K_eV": {"O": -1.1}, "in_equilibrium_with": ["the phases into which the crystal would decompose, in its place", "O₂ gas at 1000 K and 1 bar"], "adds_to_formation_energy_eV": 2.17}, "unpaired_electrons": {"+2": 0, "+1": 1, "0": 0}, "capture_of_a_carrier": {"charge_before": 1, "captures": "hole", "zero_phonon_line_eV": 2.2, "relaxation_energy_eV": 1.24, "mean_phonon_energy_meV": 39, "huang_rhys_factor": 31.9, "classical_barrier_to_nonradiative_capture_eV": 0.19, "emission_peak_if_radiative_eV": 0.96, "emission_width_at_300_K_eV": 0.65}}, "ground_state": {"method": "r²SCAN", "program": "our DFT code", "energy_above_hull_meV_per_atom": 82, "magnetic_order": "none"}, "notes_on_the_results": {"notes": ["Charges from +2 to 0 were calculated, in a supercell of 72 atoms whose images lie 9.8 Å apart. There, at one mean-value k-point, away from Γ, VASP relaxed eight defect structures with PBEsol, and then, with r²SCAN, the best at each charge that the defect held. A relaxation stops, often at its first step in the second functional, once it is predicted to gain under 4 meV more in the first or 8 meV in the second, and that gain is counted. One that runs out of steps may have up to 50 meV left. The size correction (after Kumagai and Oba) uses a static permittivity of 5.9 to 7.2 by axis. Of three sites it is on the one that is lowest at a charge of +2, by 0.48 and 1.26 eV in PBEsol. Its other charges were started only there, and on another site its levels may differ. Of the four sites that O has, only three were calculated.", "Aligned by the mean electrostatic potential, HSE06's valence-band top lies 0.88 eV below r²SCAN's, and its conduction-band bottom 0.25 eV above r²SCAN's, whose gap is 3.20 eV with the supercell's settings. Unless it is said below, a deep level stays put while those edges move, so its depth changes by that edge's shift.", "At a charge of +2, its 2 nearest Mg (at first 1.98 Å away) move by 0.4 to 0.6 Å outwards, and its 2 nearest Zn (at first 1.99 Å away) move about 0.45 Å outwards. At a charge of +1, with one unpaired electron and 47% of the atoms' spin on two Zn and two O, its 2 nearest Mg (at first 1.98 Å away) move by 0.1 to 0.5 Å outwards, and its 2 nearest Zn (at first 1.99 Å away) move about 0.1 Å outwards. At a charge of 0, its 2 nearest Mg (at first 1.98 Å away) move about 0.05 Å outwards, and its 2 nearest Zn (at first 1.99 Å away) move about 0.25 Å inwards.", "These energies put the crystal 82 meV per atom above its competing phases of other formulas, so it is taken as level with them, which narrows the chemical potentials' range or fixes them.", "At a charge of +1 the defect can capture a hole from the valence-band top, which frees 2.20 eV. The atoms then move, by 4.5 amu^½ Å in mass-weighted distance, and give 1.24 eV to phonons, so the emission peaks at 0.96 eV. Of that relaxation, 0.37 eV is the correction for the cell's size, mostly for the ions' polarisation beyond it. The motion and its forces are only those within the cell. By the forces that set off that motion, the phonons' mean energy is 39 meV, and so the Huang–Rhys factor is 32. That makes the band 0.52 eV wide at half its height in the cold, and 0.65 eV at 300 K. The two states' parabolas cross 0.19 eV up, which is the classical barrier to capture without light. Any error in HSE06's gap passes into these energies. Stiff modes rule the phonons' mean energy, so the Huang–Rhys factor is a lower bound. The hole is taken from its band's edge, though by this method it first traps itself in this crystal, by 0.32 eV, which would lower the zero-phonon line by as much. In our tests in GaN, this method's emission peaks were 0.15 to 0.9 eV too low.", "No run was made at a negative charge, since the search stops where PBEsol shows no level of the defect's own for more electrons, so such a state isn't ruled out.", "O₂ is taken as no richer than at 1000 K and 1 bar, and all else is at 0 K. With the Fermi level less than 1.32 eV above the valence-band top its energy is below zero, so it would form until it had pushed the Fermi level back. No growth is in equilibrium with so unstable a crystal. Its own atoms' chemical potentials are on average 0.08 eV higher than those that are used, and one element's may be several times that, which would shift the formation energies, but not the levels.", "The charge +1 is stable by only 0.06 eV, which is within this method's error, so it may not be stable at all. HSE06 often makes so wide a gap too narrow, by a few tenths of an eV or, in the widest, by over 2 eV, so levels may lie further from one edge or both than is given, and one just inside the true gap may be missed. The edges' error also passes into the formation energies of charged states, and of those with a shallow or localised carrier.", "The remaining notes are on the crystal's structure and ground state.", "Another structure of this formula, one from the Materials Project in space group Pm-3m, lies 60 meV per atom below the crystal."]}, "run_times": {"this_property": ["Our DFT code, r²SCAN single point (8 atoms, 96 k-points): 5 s on 4 vCPUs (AMD EPYC).", "Our DFT code, HSE06 single point (8 atoms, 48 k-points): 14 s on 16 vCPUs (AMD EPYC).", "Our DFT code, r²SCAN single point with band energies (8 atoms, 225 k-points, bands at 4 k-points): 7 s on 4 vCPUs (AMD EPYC).", "Our DFT code, r²SCAN DFPT Γ-point phonons, permittivity and Born charges with their ground state (8 atoms, 96 k-points, further k-points of its own for the field's response): 18 s on 16 vCPUs (Intel Xeon).", "pydefect, finite-size charge corrections, 10 runs: 2 to 3 s each on 4 vCPUs (AMD EPYC), summing to 24 s.", "Its runs, timed or not, include those on the perfect crystal, and any on an element, but not those behind its hull of competing phases."]}}